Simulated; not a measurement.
{"formula": "Ba2P2Se6", "space_group": "R-3", "property": "band gap", "method": {"name": "HSE06, without phonons or spin–orbit coupling, but for the values that name the coupling", "program": "dft", "known_error": "In our tests on 150 semiconductors to which it gave 1 to 4 eV, HSE06 missed the measured gap by 0.3 eV on average, and was up to about 1 eV too narrow in ionic ones."}, "notes": ["HSE06's band edges were sought on its k-mesh, at points where the ground state's bands lie at or near their edges, and where its own levels pointed to a narrower gap. So a place that symmetry doesn't fix is usually taken from those bands, and is only rough.", "Coordinates of k are in the reciprocal axes of the conventional cell."], "values": {"band_gap_eV": 2.09, "gap_type": "indirect", "valence_top_at": "near k = (0, 0.28, 0.56)", "conduction_bottom_at": "zone-boundary point k = (0, 0, 1.5)", "least_direct_gap_eV": 2.31, "least_direct_gap_at": "Γ", "band_gap_with_spin_orbit_eV": 2.04}, "structure": {"cell": {"a": 7.075, "c": 19.526}, "sites": [["Ba", "6c", 0, 0, 0.243], ["P", "6c", 0, 0, 0.4436], ["Se", "18f", 0.0066, 0.4781, 0.7471]], "relaxed_in": "r²SCAN+rVV10", "starting_structure": "a guess, made by putting other elements into another crystal's structure, and relaxing or resizing it with learned potentials"}, "ground_state": {"method": "r²SCAN+rVV10", "program": "dft", "energy_above_hull_meV_per_atom": 50, "band_gap_eV": 1.57, "magnetic_order": "none"}, "notes_on_the_results": {"notes": ["The gap with spin–orbit coupling is HSE06's, less the 0.05 eV that the coupling takes from the gap in r²SCAN on this structure.", "The remaining notes are on the crystal's structure and ground state.", "The crystal lies 50 meV per atom above another structure of this formula, a measured one (COD 1536191) in space group P2_1/c."]}, "run_times": {"this_property": ["HSE06 single point with band energies (10 atoms, 50 k-points, bands at 2 k-points): 23 s on 16 vCPUs (AMD EPYC).", "r²SCAN single point, 2 runs (10 atoms): 8 s (50 k-points) and 15 s (162 k-points) on 4 vCPUs (AMD EPYC).", "r²SCAN single point with band energies, 2 runs (10 atoms, 50 k-points): 11 s (bands at 21 k-points) and 18 s (bands at 41 k-points) on 4 vCPUs (AMD EPYC).", "r²SCAN+SOC single point with band energies (10 atoms, 50 k-points, with a search for the band edges over many further k-points): 19 s on 16 vCPUs (AMD EPYC).", "Together these used 15 vCPU-minutes.", "Of these, the runs added for a study of the band edges with spin–orbit coupling (methods run: r²SCAN, r²SCAN+SOC) used 8.5 vCPU-minutes.", "A calculation may also rest on runs that weren't added for it."]}}